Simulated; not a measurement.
{"material": "amorphous SiO₂/largely crystalline HfO₂ with an oxide layer of 75% Pb and 25% Cs", "family": "dipole layers between amorphous silica and largely crystalline hafnia", "design": {"dopant": "Cs", "codopant": "Pb", "share": 75}, "added_cations_1e14_per_cm2": {"Cs": 1.81, "Pb": 5.44}, "method": "Learned potentials made this structure. NEP89 quenched the two films, and PET-MAD relaxed them, and then, with every mass set to 25 u, melted the middle of the stack at 5000 K, held it at 3200 K for 4.5 ps, cooled it to 1400 K in 9 ps and then to 100 K, and relaxed it. r²SCAN at 500 eV (PAW, Γ point, dipole correction) then relaxed it for up to 12 steps, towards 0.12 eV/Å. Atoms tagged 0 stayed where the potentials put them, and those tagged 2 moved as one body. The undoped stacks' and crystalline oxides' values were calculated beforehand in the DFT code, with the same PAW files. A threshold shift is the vacuum step of a blank, which is the same stack with a layer of HfO₂, less this stack's.", "check_against_measurements": "This method missed its check: for six elements, differences between mean shifts were 0.32 V off, where 0.25 was allowed and predicting no change gives 0.44. That supports a large change's direction, and not its size. The other quantities are unchecked. No measured shift was compared for Cs. No measured shift was compared for Pb.", "limits": "There is no silicon channel, gate metal or fixed charge, and the layer was put at the interface by hand. The potentials have no explicit long-range electrostatics. PET-MAD's energies favour large dipoles more than r²SCAN's do, so it probably exaggerates differences between layers. The slab's free faces can set its gap. The melt's height is fixed by an assumed volume for each oxide, which the added thickness mostly repeats.", "note": "This is one small glass. Its step scatters from glass to glass by 0.6 to 1.2 V, depending on the layer, so only the mean of many is a prediction. A state's shares are as the DFT code divides it among the atoms, and another division would give other shares.", "zero_of_the_shifts": "The blank only adds HfO₂ to HfO₂, which should shift nothing, yet its vacuum step lies 0.26 ± 0.05 V from that of the stack with no layer, for an unknown cause. So the zero of these shifts is unsure by about that much, and those from the blank were mostly more negative than the measured ones.", "threshold_shift_of_all_cells_V": {"mean": -1.32, "standard_error": 0.08, "cells": 127, "mean_from_the_stack_with_no_layer": -1.052}, "r2SCAN": {"vacuum_step_hafnia_less_silica_eV": -0.644, "slab_gap_eV": 3.534, "highest_filled_state_shares": {"Si": 0.0, "O": 0.73, "Hf": 0.03, "Pb": 0.24, "Cs": 0.0}, "lowest_empty_state_shares": {"Si": 0.01, "O": 0.33, "Hf": 0.04, "Pb": 0.52, "Cs": 0.11}, "threshold_shift_V": -1.377, "largest_force_left_eV_per_angstrom": 0.115, "dopants": {"Cs": {"effective_coordination_number": 4.94, "oxygen_bond_angstrom": 3.02, "share_of_its_oxygens_on_Si": 0.54, "share_of_its_oxygens_on_Hf": 0.46}, "Pb": {"effective_coordination_number": 3.08, "oxygen_bond_angstrom": 2.293, "share_of_its_oxygens_on_Si": 0.31, "share_of_its_oxygens_on_Hf": 0.69}}, "Si_O_Si_bridges": 45, "oxygens_on_one_Si": 6, "O_O_bonds": 0}, "structure_from_the_learned_potentials": {"cell_angstrom": [10.5, 10.5, 30.0], "elements": "Si O Si O Si O Si Si O O O Si O Si O O O Si O O O O Si O Si O O O O Si O O O O O O Si Si Si Si Si O O O O O Si O O O O O O O O O Si O O O Si Si O O O Si O Si O O Si Si O O Hf Hf O O Hf O Hf O O O O Hf Hf O Hf O Hf O O Hf O O O O O Hf O Hf O O O O Hf O O O O Hf O O Hf O O Hf Hf O O Hf O Hf Hf O Hf O O O Hf O O O Hf O O O O O O Hf Hf O O O Pb Pb O Pb Cs O Pb Pb O Pb Cs O O", "tags": "010100001111110111111101100110010010111010000111100000100001010011010010121221122121122112221112211121211111221211112211122212121221221222121222111111111111111", "positions_angstrom": [[3.743, 9.258, 7.407], [3.949, 9.168, 12.905], [0.996, 9.025, 6.566], [5.434, 2.219, 11.539], [5.669, 6.847, 7.573], [3.729, 0.395, 7.62], [1.188, 6.043, 6.246], [9.689, 3.949, 6.015], [8.525, 0.028, 12.406], [0.066, 6.097, 12.539], [7.091, 5.621, 10.893], [8.717, 1.058, 9.385], [1.246, 7.563, 10.336], [10.022, 2.99, 11.015], [6.398, 7.084, 8.998], [4.397, 7.065, 14.426], [9.473, 1.009, 14.616], [5.584, 5.338, 11.486], [10.436, 4.326, 10.118], [5.98, 4.43, 12.789], [2.476, 0.827, 12.716], [9.558, 2.854, 12.619], [3.985, 4.706, 6.368], [7.23, 2.076, 13.487], [2.058, 1.071, 11.168], [5.349, 4.508, 5.442], [6.988, 3.467, 7.275], [8.702, 2.323, 10.371], [4.868, 6.738, 11.888], [10.188, 5.199, 8.68], [9.614, 4.097, 7.642], [9.101, 10.119, 10.001], [8.946, 6.193, 8.965], [3.477, 3.138, 6.606], [3.092, 2.111, 10.516], [4.702, 2.614, 8.688], [2.898, 10.127, 13.753], [9.017, 9.323, 11.396], [4.513, 2.816, 10.296], [4.295, 1.884, 7.303], [5.844, 2.808, 13.03], [2.595, 9.152, 6.258], [4.532, 5.652, 7.618], [8.241, 4.316, 5.309], [0.747, 9.041, 8.176], [0.681, 1.88, 10.997], [0.869, 7.332, 11.929], [8.116, 7.996, 10.941], [10.342, 8.68, 12.122], [8.18, 1.117, 6.271], [0.695, 7.567, 5.899], [9.844, 1.242, 8.28], [0.072, 10.287, 6.077], [0.232, 5.026, 5.428], [1.869, 10.163, 10.392], [2.716, 5.594, 5.842], [6.854, 4.629, 6.124], [5.634, 1.477, 6.491], [7.288, 1.22, 8.682], [4.623, 4.437, 10.535], [9.772, 1.103, 6.629], [8.752, 1.473, 13.27], [5.046, 8.304, 7.07], [3.22, 8.6, 8.8], [2.336, 7.173, 12.66], [7.71, 6.764, 9.904], [6.85, 6.189, 6.634], [1.746, 8.84, 9.453], [0.929, 5.877, 7.857], [10.278, 2.436, 5.831], [3.905, 7.523, 12.987], [7.044, 1.832, 7.186], [3.205, 3.899, 18.648], [3.028, 3.047, 22.678], [5.223, 0.919, 19.068], [1.779, 6.539, 24.264], [5.882, 4.794, 24.688], [9.258, 6.763, 18.747], [2.796, 9.967, 20.604], [0.633, 4.79, 24.691], [1.78, 3.041, 24.264], [0.233, 4.88, 15.911], [8.277, 3.041, 22.678], [6.468, 7.366, 17.329], [9.793, 9.799, 18.92], [9.691, 8.289, 23.16], [7.029, 3.042, 24.265], [3.607, 0.131, 15.148], [3.23, 2.978, 20.555], [0.635, 8.29, 24.685], [4.442, 8.293, 23.16], [5.556, 10.043, 22.875], [3.04, 5.021, 16.059], [5.166, 4.71, 19.011], [9.478, 4.806, 21.022], [0.635, 1.292, 24.687], [8.276, 6.545, 22.678], [4.209, 1.095, 21.012], [7.225, 8.304, 20.295], [5.703, 7.971, 19.081], [3.076, 4.795, 24.636], [8.424, 6.547, 20.578], [0.305, 6.538, 22.875], [4.19, 4.873, 21.008], [1.761, 8.23, 20.168], [5.274, 9.576, 18.018], [8.564, 10.042, 20.46], [9.612, 8.199, 21.058], [0.307, 3.042, 22.874], [3.026, 10.041, 22.677], [9.522, 1.331, 21.017], [9.692, 4.79, 23.161], [5.299, 2.858, 19.664], [4.162, 6.561, 19.031], [0.074, 3.062, 20.493], [0.121, 3.315, 18.548], [8.326, 1.295, 24.636], [1.778, 10.04, 24.262], [0.27, 8.051, 18.711], [1.654, 1.736, 20.555], [1.487, 6.14, 18.61], [9.692, 1.292, 23.16], [5.884, 1.292, 24.69], [7.028, 6.542, 24.263], [4.233, 3.248, 16.152], [3.077, 8.292, 24.635], [2.597, 6.219, 20.358], [3.076, 1.294, 24.63], [7.066, 0.479, 19.562], [8.323, 4.793, 24.633], [4.442, 4.793, 23.161], [6.83, 5.733, 19.546], [8.327, 8.292, 24.636], [8.276, 10.043, 22.679], [1.438, 4.398, 17.444], [5.556, 3.042, 22.876], [3.027, 6.542, 22.678], [5.885, 8.295, 24.687], [5.624, 4.39, 17.099], [0.303, 10.041, 22.874], [2.318, 2.661, 16.452], [4.444, 1.292, 23.159], [7.03, 10.042, 24.265], [5.556, 6.544, 22.873], [5.155, 1.625, 17.109], [4.309, 8.658, 20.795], [1.267, 4.602, 14.042], [7.843, 5.74, 17.281], [1.661, 4.436, 20.779], [10.118, 9.148, 14.976], [8.003, 6.243, 13.76], [0.743, 8.443, 16.87], [1.915, 0.51, 16.94], [3.415, 7.175, 16.415], [1.599, 9.354, 14.266], [5.67, 10.235, 15.89], [8.525, 1.9, 17.208], [3.17, 0.264, 18.82], [4.833, 2.728, 14.295]]}, "structure_after_r2SCAN": {"cell_angstrom": [10.5, 10.5, 30.0], "elements": "Si O Si O Si O Si Si O O O Si O Si O O O Si O O O O Si O Si O O O O Si O O O O O O Si Si Si Si Si O O O O O Si O O O O O O O O O Si O O O Si Si O O O Si O Si O O Si Si O O Hf Hf O O Hf O Hf O O O O Hf Hf O Hf O Hf O O Hf O O O O O Hf O Hf O O O O Hf O O O O Hf O O Hf O O Hf Hf O O Hf O Hf Hf O Hf O O O Hf O O O Hf O O O O O O Hf Hf O O O Pb Pb O Pb Cs O Pb Pb O Pb Cs O O", "tags": "010100001111110111111101100110010010111010000111100000100001010011010010121221122121122112221112211121211111221211112211122212121221221222121222111111111111111", "positions_angstrom": [[3.743, 9.258, 7.407], [3.898, 9.231, 12.863], [0.996, 9.025, 6.566], [5.391, 2.244, 11.482], [5.669, 6.847, 7.573], [3.729, 0.395, 7.62], [1.188, 6.043, 6.246], [9.689, 3.949, 6.015], [8.489, 0.055, 12.344], [0.145, 6.105, 12.405], [7.087, 5.582, 10.842], [8.711, 1.066, 9.38], [1.285, 7.587, 10.298], [9.996, 3.006, 10.985], [6.398, 7.084, 8.998], [4.575, 7.084, 14.241], [9.402, 1.032, 14.56], [5.555, 5.39, 11.411], [10.435, 4.334, 10.104], [5.883, 4.48, 12.73], [2.42, 0.89, 12.653], [9.532, 2.877, 12.58], [3.985, 4.706, 6.368], [7.192, 2.148, 13.41], [2.021, 1.119, 11.11], [5.349, 4.508, 5.442], [6.988, 3.467, 7.275], [8.674, 2.352, 10.336], [4.874, 6.829, 11.704], [10.188, 5.199, 8.68], [9.614, 4.097, 7.642], [9.054, 10.107, 9.956], [8.946, 6.193, 8.965], [3.477, 3.138, 6.606], [3.024, 2.199, 10.472], [4.702, 2.614, 8.688], [2.763, 10.143, 13.662], [8.98, 9.322, 11.354], [4.467, 2.866, 10.27], [4.295, 1.884, 7.303], [5.785, 2.856, 12.96], [2.595, 9.152, 6.258], [4.532, 5.652, 7.618], [8.241, 4.316, 5.309], [0.747, 9.041, 8.176], [0.616, 1.862, 10.923], [0.914, 7.386, 11.884], [8.08, 7.991, 10.927], [10.325, 8.687, 12.01], [8.18, 1.117, 6.271], [0.695, 7.567, 5.899], [9.844, 1.242, 8.28], [0.072, 10.287, 6.077], [0.232, 5.026, 5.428], [1.884, 10.206, 10.338], [2.716, 5.594, 5.842], [6.854, 4.629, 6.124], [5.634, 1.477, 6.491], [7.288, 1.22, 8.682], [4.581, 4.484, 10.474], [9.772, 1.103, 6.629], [8.702, 1.499, 13.207], [5.046, 8.304, 7.07], [3.22, 8.6, 8.8], [2.39, 7.186, 12.594], [7.707, 6.756, 9.897], [6.85, 6.189, 6.634], [1.756, 8.868, 9.44], [0.929, 5.877, 7.857], [10.278, 2.436, 5.831], [3.961, 7.581, 12.868], [7.044, 1.832, 7.186], [3.029, 4.128, 18.303], [2.824, 3.342, 22.352], [5.056, 1.218, 18.857], [1.575, 6.834, 23.938], [5.678, 5.089, 24.362], [8.958, 7.132, 18.383], [2.449, 10.382, 20.3], [0.429, 5.085, 24.364], [1.576, 3.336, 23.938], [0.132, 5.071, 15.574], [8.073, 3.336, 22.352], [5.757, 7.529, 17.074], [9.642, 10.141, 18.657], [9.487, 8.584, 22.834], [6.825, 3.337, 23.938], [3.358, 0.181, 15.087], [3.031, 3.257, 20.244], [0.431, 8.585, 24.358], [4.238, 8.588, 22.834], [5.352, 10.338, 22.548], [2.94, 5.29, 15.832], [4.939, 5.027, 18.752], [9.277, 5.098, 20.668], [0.43, 1.587, 24.361], [8.072, 6.84, 22.351], [3.994, 1.375, 20.707], [7.018, 8.625, 20.005], [5.362, 8.295, 18.996], [2.872, 5.09, 24.31], [8.214, 6.843, 20.243], [0.101, 6.833, 22.548], [3.953, 5.147, 20.711], [1.558, 8.55, 19.928], [5.212, 9.885, 17.868], [8.372, 10.364, 20.151], [9.427, 8.467, 20.712], [0.103, 3.337, 22.548], [2.822, 10.336, 22.35], [9.334, 1.628, 20.71], [9.488, 5.085, 22.835], [5.081, 3.18, 19.422], [3.851, 6.821, 18.829], [-0.135, 3.343, 20.184], [-0.027, 3.54, 18.238], [8.122, 1.59, 24.31], [1.574, 10.335, 23.935], [0.048, 8.334, 18.497], [1.465, 1.934, 20.285], [1.188, 6.407, 18.395], [9.488, 1.587, 22.834], [5.68, 1.587, 24.363], [6.824, 6.838, 23.937], [4.06, 3.481, 15.97], [2.872, 8.587, 24.308], [2.328, 6.519, 20.126], [2.872, 1.589, 24.303], [6.926, 0.887, 19.301], [8.119, 5.088, 24.306], [4.238, 5.088, 22.835], [6.576, 6.091, 19.257], [8.123, 8.587, 24.31], [8.072, 10.338, 22.352], [1.257, 4.698, 17.178], [5.352, 3.337, 22.549], [2.823, 6.837, 22.351], [5.681, 8.59, 24.361], [5.506, 4.616, 16.873], [0.099, 10.336, 22.548], [2.133, 2.935, 16.124], [4.24, 1.587, 22.832], [6.826, 10.337, 23.939], [5.351, 6.839, 22.547], [4.983, 1.894, 16.913], [4.091, 9.003, 20.496], [1.41, 4.674, 13.872], [7.391, 6.192, 16.91], [1.459, 4.665, 20.455], [9.964, 9.184, 14.827], [8.257, 5.844, 13.614], [0.585, 8.809, 16.699], [1.58, 0.81, 16.729], [3.514, 7.45, 16.15], [1.449, 9.324, 14.011], [5.477, 10.52, 15.702], [8.249, 2.355, 16.895], [2.978, 0.528, 18.507], [4.753, 2.75, 14.196]]}, "run_times": ["melt and quench of 2 cells with the learned potential PET-MAD, 64 runs (159 atoms): 3,173 to 6,071 s each on 4 vCPUs (AMD EPYC).", "r²SCAN relaxation, 127 runs (159 atoms): 117 to 1,198 s each on 16 vCPUs (AMD EPYC, Intel Xeon).", "HSE06 single point, 4 runs (159 atoms): 474 to 796 s each on 16 vCPUs (AMD EPYC, Intel Xeon)."]}